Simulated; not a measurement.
{"formula": "ZrRhCu4", "space_group": "F-43m", "property": "Bader charges", "method": {"name": "r²SCAN, with Bader's analysis of the density", "program": "our DFT code", "known_error": "In our tests on over 100 crystals, our DFT code's and VASP's mean charges of an element differed by 0.01 e in the median, and by about 0.3 e at most, in perchlorates, where our DFT code's match a calculation with all the electrons."}, "notes": ["A Bader charge is not an oxidation state: in a salt it's usually smaller, and in an alloy it also counts how the atoms share the space.", "Our own script averages the atoms' charges, and gives any maximum of the density on a bond between two like atoms of a non-metal or metalloid to those atoms.", "Electrons between the atoms, as in an electride, count as an atom's unless the density has a maximum there."], "structure": {"cell": {"a": 6.825}, "sites": [["Zr", "4a", 0, 0, 0], ["Rh", "4c", 0.25, 0.25, 0.25], ["Cu", "16e", 0.6244, 0.6244, 0.6244]], "relaxed_in": "r²SCAN", "starting_structure": "a calculated one from the Alexandria database"}, "values": {"mean_charges_e": {"Zr": 1.69, "Rh": -0.77, "Cu": -0.23}, "mean_basin_volumes_Å3": {"Zr": 13.0, "Rh": 18.5, "Cu": 12.0}}, "ground_state": {"method": "r²SCAN", "program": "our DFT code", "energy_above_hull_meV_per_atom": 0, "magnetic_order": "none"}, "run_times": {"this_property": ["Our DFT code, r²SCAN single point with Bader charges (6 atoms, 10×10×10 k-mesh): 15 s on 4 vCPUs (AMD EPYC)."]}}